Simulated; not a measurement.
{"formula": "GaS", "space_group": "P6_3/mmc", "property": "Seebeck coefficient against doping and temperature", "of": {"carriers": "holes"}, "method": {"name": "Boltzmann equation at a constant relaxation time, on r²SCAN's bands with spin–orbit coupling and without rVV10", "program": "The DFT code and BoltzTraP2 26.3.1", "known_error": "In our only tests with gaps over 1 eV in r²SCAN, on three oxides and TiCoSb, whose gaps reach 2.2 eV, it fell short of all 14 measured coefficients, typically by a third. Our checks add no k-points between the lines that a note describes, so a value can occasionally be off by several times what they show, above all where many bands cross near an edge, as in a supercell."}, "notes": ["Each mass is that of one parabolic band with as many holes and the same conductivity or Seebeck coefficient.", "The values without an axis are for grains of all orientations side by side.", "While one sign of carrier conducts, the coefficient depends on how the relaxation time changes with energy, and not on its length. The second set of values has scattering in proportion to the density of states, which in doped crystals missed measurements by more, nearly always falling short, and sometimes had the wrong sign.", "The highest power factor is sought among the dopings of 10¹⁷ to 10²¹ per cm³ that give the coefficient the carriers' own sign, and leave the Fermi level within 0.5 eV of the gap.", "Doping only moves the Fermi level in the static crystal's bands, which is crude at 10²¹ per cm³. Phonon drag and polarons are left out, and whether the crystal can be so doped or so heated isn't calculated.", "The remaining notes are on the crystal's structure and ground state.", "The gap in r²SCAN+rVV10 is typically 20 to 30% too narrow, by our tests."], "values": {"net_doping_per_cm3": [1e+18, 1e+19, 1e+20, 1e+21], "seebeck_coefficient_microvolt_per_K": {"300 K": [497, 301, 122, 31], "600 K": [581, 384, 194, 58], "900 K": [631, 433, 239, 82]}, "seebeck_coefficient_with_scattering_by_density_of_states_microvolt_per_K": {"300 K": [460, 264, 91, null], "600 K": [542, 345, 157, 34], "900 K": [590, 392, 200, 49]}, "seebeck_coefficient_by_axis_microvolt_per_K": {"a": {"300 K": [519, 323, 142, 37], "600 K": [609, 412, 220, 73], "900 K": [663, 465, 270, 106]}, "c": {"300 K": [494, 297, 118, 28], "600 K": [575, 378, 187, 52], "900 K": [623, 425, 231, 72]}}, "conductivity_over_relaxation_time_1e18_per_ohm_m_s": {"300 K": [0.052, 0.52, 4.9, 36], "600 K": [0.048, 0.47, 4.6, 37], "900 K": [0.045, 0.44, 4.3, 37]}, "conductivity_over_relaxation_time_by_axis_1e18_per_ohm_m_s": {"a": {"300 K": [0.011, 0.12, 1.2, 16], "600 K": [0.013, 0.13, 1.3, 16], "900 K": [0.014, 0.14, 1.4, 16]}, "c": {"300 K": [0.13, 1.3, 12, 78], "600 K": [0.12, 1.2, 11, 80], "900 K": [0.11, 1.1, 10, 78]}}, "undoped_seebeck_coefficient_microvolt_per_K": {"900 K": -105}, "undoped_seebeck_coefficient_with_scattering_by_density_of_states_microvolt_per_K": {"900 K": 293}, "undoped_seebeck_coefficient_by_axis_microvolt_per_K": {"a": {"900 K": -793}, "c": {"900 K": 558}}, "undoped_conductivity_over_relaxation_time_1e18_per_ohm_m_s": {"900 K": 9.1e-05}, "undoped_conductivity_over_relaxation_time_by_axis_1e18_per_ohm_m_s": {"a": {"900 K": 6.7e-05}, "c": {"900 K": 0.00014}}, "undoped_carriers_of_each_sign_per_cm3": {"900 K": 960000000000000.0}, "fermi_level_below_the_valence_band_top_eV": {"300 K": [-0.09, -0.03, 0.06, 0.33], "600 K": [-0.23, -0.11, 0.03, 0.32], "900 K": [-0.39, -0.21, -0.01, 0.31]}, "conductivity_mass_in_electron_masses": {"300 K": [0.54, 0.54, 0.58, 0.78], "600 K": [0.59, 0.59, 0.61, 0.76], "900 K": [0.63, 0.63, 0.65, 0.77]}, "seebeck_mass_in_electron_masses": {"300 K": [1.0, 1.0, 0.99, 1.0], "600 K": [0.99, 0.99, 0.98, 0.99], "900 K": [0.97, 0.97, 0.96, 0.95]}, "highest_power_factor_over_relaxation_time_1e10_W_per_m_K2_s": {"300 K": 7.4, "600 K": 18, "900 K": 30}, "doping_at_that_power_factor_per_cm3": {"300 K": 7e+19, "600 K": 2e+20, "900 K": 3e+20}, "seebeck_coefficient_at_that_power_factor_microvolt_per_K": {"300 K": 148, "600 K": 151, "900 K": 154}, "gap_of_these_bands_eV": 1.91}, "structure": {"cell": {"a": 3.579, "c": 15.566}, "sites": [["Ga", "4f", "1/3", "2/3", 0.1717], ["S", "4f", "1/3", "2/3", 0.6029]], "relaxed_in": "r²SCAN+rVV10", "starting_structure": "a measured one from the Crystallography Open Database"}, "ground_state": {"method": "r²SCAN+rVV10", "program": "dft", "energy_above_hull_meV_per_atom": 0, "magnetic_order": "none"}, "notes_on_the_results": {"notes": ["The bands have a gap of 1.91 eV, against a gap of 1.91 eV without spin–orbit coupling.", "The sums count the calculated bands' states within 1.2 eV of the band edges, with BoltzTraP2's limit on the Fermi function's argument (fd._FD_XMAX) set to 60. For the second set, our script finds the mean squared velocity at each energy in bins of 0.005 meV, on up to eight randomly shifted k-meshes.", "BoltzTraP2 interpolated the bands from 319 k-points that symmetry leaves distinct, and misses further points near the edges by about 1 meV. The crystal's lattice planes lie up to 15.6 Å apart, so each k-point near a band edge was put on a line of 12 across the zone, at right angles to those planes. As a check, the sums were repeated with lines of half as many, and with a Fourier series that is smoother from one line to the next, each time with other random shifts. That changes the given tables of Seebeck coefficients and conductivities by 5% or less, with a coefficient's size taken as at least 86 μV/K and at most 500. Any that it changes by over 5%, or doesn't give, is null, as is an axis's coefficient wherever its conductivity is. So is any mass or power factor that rests on one, or itself changes by over 10%, or whose best doping isn't settled.", "The undoped values hang on the gap, and the coefficient above all on the assumption that electrons and holes have the same relaxation time. At 900 K the two sets disagree even in its sign, so the bands alone don't settle it. At 900 K they hold only for a perfect crystal, since a real one's defects can outnumber so few carriers. At 300 and 600 K so few carriers cross the gap that they aren't given."]}, "run_times": {"this_property": ["r²SCAN single point, 2 runs (8 atoms): 5 s (98 k-points) and 7 s (363 k-points) on 4 vCPUs (AMD EPYC).", "r²SCAN single point with band energies, 2 runs (8 atoms, 98 k-points): 6 s (bands at 8 k-points) and 8 s (bands at 53 k-points) on 4 vCPUs (AMD EPYC).", "r²SCAN+SOC single point with band energies, 3 runs (8 atoms, 98 k-points): from 8 s (bands at 32 k-points) to 13 s (bands at 99 k-points) on 16 vCPUs (AMD EPYC), summing to 32 s.", "r²SCAN+SOC single point with band energies (8 atoms, 98 k-points, bands at 199 k-points): 2.8 min on 4 vCPUs (Intel Xeon).", "BoltzTraP2, band interpolation and Boltzmann transport, 3 runs (8 atoms, 6 bands): from 15 s to 15 s (both of those: 319 irreducible k-points) on 4 vCPUs (Intel Xeon), summing to 45 s.", "Together these used 24 vCPU-minutes."]}}